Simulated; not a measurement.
{"series": "Capture at the levels of Cl_O–Zn_Al in α-Al₂O₃", "what_changes": "the charge", "about": "These values are gathered from the members' own records, and the series may have further members that aren't given here. A pair of members is compared in the methods that have both. The methods disagree on it if two put it in opposite orders, each by more than any stated margin, and it's otherwise too close to tell if one is within that margin. Signs are counted likewise. A percentage is null where the mean size is within the margin. Agreement between methods doesn't show that they're right.", "quantities": [{"quantity": "the level above the valence band, in eV", "methods_and_checks": ["DFT, in supercells of 120 to 224 sites, with the screened hybrid HSE06, r²SCAN with 1/ε∞ of exact exchange (DD-r²SCAN), the middle-range hybrid HISS and plain r²SCAN. Each has its own band edges and its own curves, along the line between the two charges' minima. A small v is a vacancy. HSE06's levels passed their lab check, missing 55 measured ones, mostly in Si, Ge and GaN, by 0.13 eV on average (10% of the gap), while HISS's and r²SCAN's failed it. HSE06's differences within a host missed by 0.14 eV, nearly their own mean size, its only three in oxides were about 0.4 eV too shallow, and no gate oxide or silicon nitride was checked."], "members": [{"member": "(+2/+1)", "note": "Its own record has further notes. In Cl_O–Zn_Al(+2), Zn has left its site. It's outside the gap in r²SCAN. The search for starts, in HSE06 or r²SCAN, met a state well under its own lowest Cl_O–Zn_Al(+2), at this charge or another, in which the host had rearranged further or another defect had formed. That state wasn't taken as a start.", "HSE06": 0.55, "DD-r²SCAN": 1.61, "HISS": 1.04, "r²SCAN": -0.14}, {"member": "(+1/0)", "note": "Its own record has further notes.", "HSE06": 0.8, "DD-r²SCAN": 1.85, "HISS": 1.31, "r²SCAN": 0.18}], "agreement": {"margin": 0.03, "all methods": {"on_each_pair's_order": {"disagree": 0}}, "DD-r²SCAN against HSE06": {"on_each_member's_sign": {"disagree": 0}, "on_each_pair's_order": {"disagree": 0}, "mean_difference": 1.06, "mean_absolute_difference_as_percent_of_the_mean_size": 156.3, "mean_absolute_difference_in_changes_between_members_as_percent_of_their_mean_size": 4.0}, "HISS against HSE06": {"on_each_member's_sign": {"disagree": 0}, "on_each_pair's_order": {"disagree": 0}, "mean_difference": 0.5, "mean_absolute_difference_as_percent_of_the_mean_size": 74.1, "mean_absolute_difference_in_changes_between_members_as_percent_of_their_mean_size": 8.0}, "r²SCAN against HSE06": {"on_each_pair's_order": {"disagree": 0}, "mean_difference": -0.655, "mean_absolute_difference_as_percent_of_the_mean_size": 97.0, "mean_absolute_difference_in_changes_between_members_as_percent_of_their_mean_size": 28.0}}}, {"quantity": "the mean of the two charges' relaxation energies, in eV", "methods_and_checks": ["DFT, in supercells of 120 to 224 sites, with the screened hybrid HSE06, r²SCAN with 1/ε∞ of exact exchange (DD-r²SCAN), the middle-range hybrid HISS and plain r²SCAN. Each has its own band edges and its own curves, along the line between the two charges' minima. A small v is a vacancy. These missed their lab check: 20 in HSE06, mostly in GaN, were too large by 0.17 eV on average (53% of their mean), as an offset and not a factor, though changes within a host were good to 28%."], "members": [{"member": "(+2/+1)", "note": "Its own record has further notes. In Cl_O–Zn_Al(+2), Zn has left its site. HSE06's and r²SCAN's rest on an extended curve.", "HSE06": 1.35, "DD-r²SCAN": 1.65, "HISS": 1.62, "r²SCAN": 0.88}, {"member": "(+1/0)", "note": "Its own record has further notes. r²SCAN's rests on an extended curve.", "HSE06": 1.31, "DD-r²SCAN": 1.65, "HISS": 1.62, "r²SCAN": 0.86}], "agreement": {"margin": 0.03, "all methods": {"on_each_member's_sign": {"disagree": 0}, "on_each_pair's_order": {"agree": 0, "disagree": 0}}, "DD-r²SCAN against HSE06": {"on_each_member's_sign": {"disagree": 0}, "on_each_pair's_order": {"agree": 0, "disagree": 0}, "mean_difference": 0.32, "mean_absolute_difference_as_percent_of_the_mean_size": 24.1, "mean_absolute_difference_in_changes_between_members_as_percent_of_their_mean_size": 100.0}, "HISS against HSE06": {"on_each_member's_sign": {"disagree": 0}, "on_each_pair's_order": {"agree": 0, "disagree": 0}, "mean_difference": 0.29, "mean_absolute_difference_as_percent_of_the_mean_size": 21.8, "mean_absolute_difference_in_changes_between_members_as_percent_of_their_mean_size": 100.0}, "r²SCAN against HSE06": {"on_each_member's_sign": {"disagree": 0}, "on_each_pair's_order": {"agree": 0, "disagree": 0}, "mean_difference": -0.46, "mean_absolute_difference_as_percent_of_the_mean_size": 34.6, "mean_absolute_difference_in_changes_between_members_as_percent_of_their_mean_size": 50.0}}}, {"quantity": "the classical barrier to capturing a hole, in eV, where the level is in the gap and the curves give one under 2.5", "methods_and_checks": ["DFT, in supercells of 120 to 224 sites, with the screened hybrid HSE06, r²SCAN with 1/ε∞ of exact exchange (DD-r²SCAN), the middle-range hybrid HISS and plain r²SCAN. Each has its own band edges and its own curves, along the line between the two charges' minima. A small v is a vacancy. These missed their lab check: half of 16 in HSE06 were 0.12 to 2.3 eV where the measured activation energy is under 0.09, so a high one doesn't show that the real capture is slow."], "members": [{"member": "(+2/+1)", "note": "Its own record has further notes. In Cl_O–Zn_Al(+2), Zn has left its site.", "DD-r²SCAN": 0.0, "HISS": 0.05}, {"member": "(+1/0)", "note": "Its own record has further notes. HSE06's, DD-r²SCAN's and r²SCAN's rest on an extended curve.", "HSE06": 0.04, "DD-r²SCAN": 0.03, "HISS": 0.01, "r²SCAN": 0.08}]}]}